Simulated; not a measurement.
{"material": "amorphous SiO₂/largely crystalline HfO₂ with an oxide layer of 75% Ta and 25% Sn", "family": "dipole layers between amorphous silica and largely crystalline hafnia", "design": {"dopant": "Ta", "codopant": "Sn", "share": 25}, "added_cations_1e14_per_cm2": {"Sn": 1.81, "Ta": 5.44}, "method": "Learned potentials made this structure. NEP89 quenched the two films, and PET-MAD relaxed them, and then, with every mass set to 25 u, melted the middle of the stack at 5000 K, held it at 3200 K for 4.5 ps, cooled it to 1400 K in 9 ps and then to 100 K, and relaxed it. r²SCAN at 500 eV (PAW, Γ point, dipole correction) then relaxed it for up to 12 steps, towards 0.12 eV/Å. Atoms tagged 0 stayed where the potentials put them, and those tagged 2 moved as one body. The undoped stacks' and crystalline oxides' values were calculated beforehand in the DFT code, with the same PAW files. A threshold shift is the vacuum step of a blank, which is the same stack with a layer of HfO₂, less this stack's.", "check_against_measurements": "This method missed its check: for six elements, differences between mean shifts were 0.32 V off, where 0.25 was allowed and predicting no change gives 0.44. That supports a large change's direction, and not its size. The other quantities are unchecked. No measured shift was compared for Sn.", "limits": "There is no silicon channel, gate metal or fixed charge, and the layer was put at the interface by hand. The potentials have no explicit long-range electrostatics. PET-MAD's energies favour large dipoles more than r²SCAN's do, so it probably exaggerates differences between layers. The slab's free faces can set its gap. The melt's height is fixed by an assumed volume for each oxide, which the added thickness mostly repeats.", "note": "This is one small glass. Its step scatters from glass to glass by 0.6 to 1.2 V, depending on the layer, so only the mean of many is a prediction. A state's shares are as the DFT code divides it among the atoms, and another division would give other shares.", "zero_of_the_shifts": "The blank only adds HfO₂ to HfO₂, which should shift nothing, yet its vacuum step lies 0.26 ± 0.05 V from that of the stack with no layer, for an unknown cause. So the zero of these shifts is unsure by about that much, and those from the blank were mostly more negative than the measured ones. This layer's mean shift is negative from the blank and positive from the stack with no layer, so the calculation doesn't show which way it moves a threshold.", "threshold_shift_of_all_cells_V": {"mean": -0.155, "standard_error": 0.073, "cells": 118, "mean_from_the_stack_with_no_layer": 0.145}, "r2SCAN": {"vacuum_step_hafnia_less_silica_eV": 0.494, "slab_gap_eV": 2.842, "highest_filled_state_shares": {"Si": 0.0, "O": 0.95, "Hf": 0.04, "Ta": 0.01, "Sn": 0.0}, "lowest_empty_state_shares": {"Si": 0.03, "O": 0.54, "Hf": 0.05, "Ta": 0.06, "Sn": 0.32}, "threshold_shift_V": -0.89, "largest_force_left_eV_per_angstrom": 0.069, "dopants": {"Sn": {"effective_coordination_number": 4.4, "oxygen_bond_angstrom": 1.994, "share_of_its_oxygens_on_Si": 0.22, "share_of_its_oxygens_on_Hf": 0.67}, "Ta": {"effective_coordination_number": 4.82, "oxygen_bond_angstrom": 1.936, "share_of_its_oxygens_on_Si": 0.11, "share_of_its_oxygens_on_Hf": 0.79}}, "Si_O_Si_bridges": 45, "oxygens_on_one_Si": 6, "O_O_bonds": 0}, "structure_from_the_learned_potentials": {"cell_angstrom": [10.5, 10.5, 31.0], "elements": "Si O O Si Si Si Si O O Si Si O Si O O O O O O Si O O Si O O O O Si O Si O Si O O O O O O Si O O O Si O Si O Si Si O Si O Si Si O O Si O O O O O O O Si O Si O O O O O O O O O O Hf O O O O O O Hf Hf O Hf Hf Hf Hf O Hf O O Hf Hf Hf O O O O O O Hf Hf O O O O O O O Hf O O Hf O O O O O Hf O Hf O O O O O O O Hf O Hf O Hf Hf O O O Hf O Hf Hf O O O O O O O O O Ta O O Ta O O Sn O Ta O Ta O O Sn Ta Ta O O", "tags": "111001111100101010001101100110101000101010111000011100101001101101110101111211211211111112111211211121221121112122111221211122121221121121112211111111111111111111111111111", "positions_angstrom": [[8.808, 0.896, 13.309], [3.753, 8.652, 15.465], [5.664, 8.6, 11.724], [3.596, 3.694, 6.8], [5.059, 10.08, 8.62], [9.157, 3.811, 12.047], [0.084, 5.555, 13.959], [1.835, 6.027, 10.855], [0.275, 2.952, 16.951], [1.605, 7.341, 11.809], [6.963, 6.134, 8.387], [6.933, 4.547, 8.678], [0.233, 10.07, 11.271], [4.485, 0.013, 5.409], [4.333, 4.298, 10.937], [4.47, 0.942, 7.923], [2.703, 2.448, 12.892], [0.477, 1.61, 8.066], [4.698, 9.013, 7.472], [1.615, 8.083, 7.258], [5.776, 6.032, 12.092], [10.185, 5.807, 9.525], [4.222, 6.594, 6.752], [1.493, 0.551, 11.465], [8.053, 3.93, 10.859], [10.227, 4.294, 7.409], [6.672, 10.283, 8.786], [4.159, 9.212, 11.479], [7.859, 1.56, 17.397], [5.058, 1.201, 6.406], [7.346, 0.145, 13.286], [3.952, 9.093, 6.008], [9.988, 10.472, 9.895], [4.401, 7.62, 5.472], [2.312, 8.982, 6.049], [0.42, 6.954, 7.186], [0.84, 6.743, 13.104], [8.428, 6.353, 7.684], [4.352, 3.131, 9.814], [5.656, 6.439, 7.495], [7.896, 7.636, 12.096], [4.059, 3.789, 8.347], [2.879, 1.31, 11.762], [3.372, 1.962, 10.36], [7.262, 3.279, 9.594], [4.502, 2.638, 5.956], [7.608, 0.792, 7.887], [0.862, 3.185, 7.884], [8.03, 2.126, 8.758], [6.514, 7.229, 11.322], [9.746, 10.315, 12.54], [0.801, 4.913, 10.296], [9.959, 5.845, 7.925], [2.048, 3.235, 6.783], [8.88, 2.33, 12.607], [10.395, 0.1, 8.32], [6.775, 6.995, 9.764], [1.39, 3.783, 9.31], [3.802, 5.15, 6.151], [4.215, 9.594, 9.902], [3.117, 3.208, 15.385], [8.996, 0.065, 7.458], [9.438, 3.078, 20.594], [4.955, 4.67, 12.376], [0.916, 9.347, 8.059], [2.627, 3.712, 13.934], [5.864, 2.549, 9.948], [5.737, 2.056, 15.908], [6.688, 1.162, 6.571], [0.133, 3.97, 11.417], [2.917, 7.122, 7.667], [9.201, 4.95, 13.215], [8.329, 8.663, 19.407], [1.395, 3.688, 20.936], [0.395, 6.216, 20.569], [6.813, 0.304, 25.591], [7.45, 5.107, 17.582], [8.003, 7.082, 17.215], [8.743, 6.081, 23.951], [3.37, 6.508, 19.669], [5.335, 8.583, 19.703], [10.007, 4.04, 23.209], [3.302, 5.973, 15.895], [8.05, 1.897, 19.564], [9.076, 6.792, 19.688], [3.714, 0.603, 16.836], [9.948, 9.941, 19.243], [5.198, 6.901, 20.993], [0.203, 2.48, 22.141], [5.341, 5.881, 24.46], [9.028, 7.358, 21.725], [5.6, 2.408, 22.74], [4.657, 4.847, 20.922], [3.654, 9.472, 24.419], [5.963, 10.199, 20.878], [10.431, 5.978, 22.615], [7.68, 7.659, 23.244], [3.933, 2.529, 21.364], [6.794, 3.535, 18.819], [6.962, 6.401, 19.483], [6.726, 4.882, 25.434], [8.093, 3.894, 16.106], [0.446, 7.582, 23.715], [5.573, 9.923, 24.4], [1.717, 7.732, 19.654], [6.471, 8.501, 21.822], [7.487, 2.747, 23.501], [3.717, 7.525, 22.176], [6.256, 6.155, 22.668], [4.093, 0.113, 21.598], [2.065, 2.544, 23.335], [0.39, 8.957, 20.782], [2.818, 0.616, 23.163], [6.139, 7.951, 24.571], [4.254, 4.261, 18.087], [2.272, 9.448, 16.586], [2.415, 7.741, 17.727], [6.459, 0.336, 22.783], [4.699, 4.168, 23.437], [4.533, 1.259, 19.08], [3.587, 6.612, 24.962], [2.981, 4.14, 22.249], [1.485, 10.222, 18.57], [6.693, 8.38, 18.285], [8.622, 9.338, 23.862], [9.966, 0.872, 23.306], [0.911, 8.617, 15.532], [8.978, 2.468, 25.54], [10.447, 7.762, 18.425], [1.914, 5.707, 22.928], [4.534, 1.358, 23.987], [0.364, 3.607, 19.057], [6.413, 2.035, 20.866], [8.255, 0.996, 24.421], [1.535, 0.916, 21.3], [10.258, 9.402, 22.653], [8.38, 4.123, 24.636], [8.808, 0.348, 20.719], [2.967, 9.215, 20.083], [9.227, 4.959, 18.6], [2.537, 7.74, 23.718], [1.532, 9.671, 23.467], [4.971, 3.303, 19.702], [9.84, 7.839, 16.334], [1.117, 0.703, 16.108], [3.08, 8.07, 11.917], [5.975, 3.616, 13.116], [8.68, 8.571, 14.795], [10.143, 6.119, 15.382], [9.147, 1.178, 14.85], [2.157, 2.313, 18.798], [6.728, 0.14, 18.974], [6.025, 7.797, 14.31], [5.66, 0.809, 17.309], [5.992, 5.377, 15.817], [6.115, 9.645, 16.697], [2.783, 0.545, 19.892], [1.137, 4.31, 14.029], [0.656, 8.51, 11.199], [2.259, 2.168, 16.795], [3.688, 4.852, 13.386], [7.406, 8.745, 13.565], [9.98, 1.514, 18.738], [4.765, 7.107, 15.642], [9.518, 9.936, 17.176], [3.912, 0.12, 12.247], [6.484, 3.643, 15.021], [3.182, 5.807, 17.857], [9.638, 1.325, 16.674], [5.133, 7.122, 17.459], [1.553, 5.033, 18.165]]}, "structure_after_r2SCAN": {"cell_angstrom": [10.5, 10.5, 31.0], "elements": "Si O O Si Si Si Si O O Si Si O Si O O O O O O Si O O Si O O O O Si O Si O Si O O O O O O Si O O O Si O Si O Si Si O Si O Si Si O O Si O O O O O O O Si O Si O O O O O O O O O O Hf O O O O O O Hf Hf O Hf Hf Hf Hf O Hf O O Hf Hf Hf O O O O O O Hf Hf O O O O O O O Hf O O Hf O O O O O Hf O Hf O O O O O O O Hf O Hf O Hf Hf O O O Hf O Hf Hf O O O O O O O O O Ta O O Ta O O Sn O Ta O Ta O O Sn Ta Ta O O", "tags": "111001111100101010001101100110101000101010111000011100101001101101110101111211211211111112111211211121221121112122111221211122121221121121112211111111111111111111111111111", "positions_angstrom": [[8.84, 0.922, 13.325], [3.827, 8.726, 15.458], [5.69, 8.635, 11.695], [3.596, 3.694, 6.8], [5.059, 10.08, 8.62], [9.178, 3.83, 12.052], [0.113, 5.576, 13.965], [1.849, 6.05, 10.827], [0.382, 3.016, 16.964], [1.634, 7.353, 11.801], [6.963, 6.134, 8.387], [6.933, 4.547, 8.678], [0.248, 10.09, 11.278], [4.485, 0.013, 5.409], [4.365, 4.316, 10.934], [4.47, 0.942, 7.923], [2.731, 2.471, 12.903], [0.477, 1.61, 8.066], [4.698, 9.013, 7.472], [1.615, 8.083, 7.258], [5.785, 6.07, 12.064], [10.188, 5.809, 9.521], [4.222, 6.594, 6.752], [1.484, 0.597, 11.481], [8.072, 3.932, 10.857], [10.227, 4.294, 7.409], [6.672, 10.283, 8.786], [4.176, 9.224, 11.476], [7.934, 1.648, 17.399], [5.058, 1.201, 6.406], [7.374, 0.188, 13.308], [3.952, 9.093, 6.008], [10.002, 10.476, 9.896], [4.401, 7.62, 5.472], [2.312, 8.982, 6.049], [0.42, 6.954, 7.186], [0.863, 6.753, 13.086], [8.428, 6.353, 7.684], [4.361, 3.143, 9.822], [5.656, 6.439, 7.495], [7.934, 7.657, 12.077], [4.059, 3.789, 8.347], [2.884, 1.332, 11.776], [3.375, 1.981, 10.369], [7.268, 3.282, 9.601], [4.502, 2.638, 5.956], [7.608, 0.792, 7.887], [0.862, 3.185, 7.884], [8.03, 2.126, 8.758], [6.544, 7.264, 11.316], [9.743, 10.315, 12.535], [0.813, 4.926, 10.293], [9.959, 5.845, 7.925], [2.048, 3.235, 6.783], [8.915, 2.344, 12.601], [10.395, 0.1, 8.32], [6.793, 7.013, 9.752], [1.39, 3.783, 9.31], [3.802, 5.15, 6.151], [4.207, 9.6, 9.894], [3.167, 3.253, 15.386], [8.996, 0.065, 7.458], [9.55, 3.116, 20.612], [4.982, 4.705, 12.375], [0.916, 9.347, 8.059], [2.661, 3.743, 13.939], [5.87, 2.549, 9.948], [5.816, 2.102, 15.883], [6.688, 1.162, 6.571], [0.151, 3.991, 11.417], [2.917, 7.122, 7.667], [9.227, 4.969, 13.219], [8.418, 8.726, 19.413], [1.504, 3.768, 20.957], [0.499, 6.285, 20.578], [6.928, 0.379, 25.603], [7.578, 5.166, 17.588], [8.092, 7.147, 17.226], [8.858, 6.156, 23.963], [3.476, 6.577, 19.662], [5.438, 8.662, 19.724], [10.122, 4.115, 23.221], [3.388, 6.042, 15.902], [8.132, 1.991, 19.561], [9.172, 6.866, 19.708], [3.796, 0.672, 16.842], [10.023, 10.016, 19.253], [5.317, 6.966, 21.011], [0.316, 2.553, 22.175], [5.456, 5.956, 24.472], [9.135, 7.426, 21.737], [5.713, 2.488, 22.756], [4.757, 4.913, 20.919], [3.768, 9.547, 24.431], [6.096, 10.276, 20.895], [10.543, 6.049, 22.638], [7.794, 7.734, 23.256], [4.032, 2.596, 21.383], [6.867, 3.614, 18.812], [7.055, 6.478, 19.485], [6.84, 4.957, 25.446], [8.178, 3.961, 16.084], [0.56, 7.656, 23.727], [5.688, 9.998, 24.412], [1.81, 7.8, 19.661], [6.583, 8.575, 21.837], [7.602, 2.822, 23.513], [3.836, 7.589, 22.189], [6.373, 6.223, 22.671], [4.218, 0.187, 21.606], [2.18, 2.619, 23.347], [0.47, 9.038, 20.786], [2.932, 0.69, 23.175], [6.254, 8.026, 24.583], [4.309, 4.302, 18.089], [2.355, 9.511, 16.594], [2.507, 7.816, 17.739], [6.573, 0.411, 22.795], [4.814, 4.242, 23.449], [4.636, 1.312, 19.084], [3.702, 6.687, 24.974], [3.091, 4.211, 22.282], [1.581, 10.297, 18.58], [6.779, 8.453, 18.303], [8.737, 9.413, 23.874], [10.081, 0.947, 23.318], [0.989, 8.672, 15.548], [9.093, 2.543, 25.552], [10.531, 7.835, 18.436], [2.029, 5.782, 22.94], [4.648, 1.433, 23.999], [0.48, 3.676, 19.097], [6.511, 2.12, 20.868], [8.37, 1.071, 24.433], [1.647, 0.994, 21.321], [10.376, 9.462, 22.679], [8.494, 4.198, 24.648], [8.834, 0.409, 20.697], [3.039, 9.278, 20.124], [9.322, 5.015, 18.625], [2.652, 7.814, 23.73], [1.647, 9.746, 23.479], [5.054, 3.365, 19.715], [9.92, 7.897, 16.343], [1.196, 0.761, 16.104], [3.114, 8.068, 11.913], [6.02, 3.685, 13.13], [8.755, 8.599, 14.783], [10.193, 6.17, 15.381], [9.236, 1.212, 14.85], [2.254, 2.375, 18.824], [6.82, 0.209, 18.955], [6.088, 7.856, 14.289], [5.754, 0.865, 17.309], [6.072, 5.453, 15.812], [6.181, 9.696, 16.689], [2.889, 0.61, 19.917], [1.167, 4.334, 14.03], [0.699, 8.54, 11.197], [2.34, 2.213, 16.817], [3.704, 4.886, 13.367], [7.481, 8.782, 13.555], [10.06, 1.582, 18.738], [4.843, 7.188, 15.664], [9.588, 10.01, 17.177], [3.907, 0.128, 12.243], [6.54, 3.713, 15.038], [3.271, 5.868, 17.867], [9.72, 1.403, 16.679], [5.214, 7.196, 17.475], [1.632, 5.118, 18.184]]}, "run_times": ["melt and quench of 2 cells with the learned potential PET-MAD, 64 runs (171 atoms): 2,475 to 5,397 s each on 4 vCPUs (AMD EPYC, Intel Xeon).", "r²SCAN relaxation, 128 runs (171 atoms): 139 to 2,448 s each on 16 vCPUs (AMD EPYC, Intel Xeon).", "HSE06 single point, 4 runs (171 atoms): 484 to 1,053 s each on 16 vCPUs (AMD EPYC, Intel Xeon)."]}